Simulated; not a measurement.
{"material": "amorphous In₃₈Ga₃₂Zn₃₀ oxide", "family": "amorphous oxide semiconductors", "design": {"base": "In", "second": "Ga", "second_percent": 32, "third": "Zn", "third_percent": 30, "fourth": null, "fourth_percent": 0}, "nominal_atomic_percent": {"Ga": 13.62, "In": 16.17, "O": 57.45, "Zn": 12.77}, "method": "One cell of this glass, which learned potentials quenched from the melt and DFT then relaxed. One cell's values scatter about the glass's. Springs kept the hot anions from pairing. So fast a quench leaves more disorder than a real glass has, and the composition may really crystallise or unmix. VASP then calculated the cells in r²SCAN+rVV10 at one k-point, without spin. A cell counts as relaxed if no force is over 0.15 eV/Å. A learned potential proposes how the ions follow a strain or a field, and directions in which it slides are pinned. That can leave one cell's modulus a fifth too high. The moduli are Voigt's averages, an upper bound. Neighbours are counted within 1.32 times the cation's usual distance to its three nearest anions, and their means are over the cations. The mean bond length averages each kind of bond's median. The formation energy is from the elements' crystals and molecules, whose runs had their own cutoff and k-meshes, with no correction. The electrons' responses are plain r²SCAN's. ε∞ is from our DFT code, by perturbation theory on a 3×3×3 mesh, with the cells as VASP had relaxed them. The ions' part of κ is VASP's, with Born charges from a finite field at one k-point. The spectrum is VASP's, of independent electrons on a 3×3×3 mesh, with the empty bands raised by HSE06's shift. Tauc's line is fitted where α is 30,000 to 200,000 per cm, and no gap is given where it ends well below the cells' lowest transitions. The index is at 633 nm, from our DFT code's ε∞, with that spectrum's dispersion.", "check_against_measurements": {"summary": "Against measurements on dense films and bulk glasses of oxides and oxynitrides, this method's mean error, and its root-mean-square error in a change, were: density 1% low and 5% (45 cases); Young's modulus 18% low and 21% (29 cases); index 1% high and 3% (34 cases); dielectric constant κ 3% low and 37% (76 cases); Tauc gap 13% low and 23% (31 cases, and 1 with no value). Over amorphous materials of all sorts, they were 1% high and 2% for 50 bond lengths, and 1% high and 13% for 53 coordination numbers. No formation energy or thermal conductivity was compared. Those cases had ε∞ from VASP's finite field at one k-point, so the index and κ with our DFT code's ε∞ haven't been compared with measurements.", "properties": {"density": {"bar": "met", "least_change_taken_as_resolved": "12%"}, "Young's modulus": {"bar": "missed, with an error in a change of 21% (23% among films), against a bar of 11% and 64% for predicting no change", "least_change_taken_as_resolved": "26%"}, "refractive index": {"bar": "missed, with an error in a change of 4.1% among films, against a bar of 3.5% and 19% for predicting no change", "least_change_taken_as_resolved": "7%"}, "dielectric constant κ": {"bar": "missed, with an error in a change of 37% (45% among films), against a bar of 15% and 90% for predicting no change", "least_change_taken_as_resolved": "57%"}, "mean bond length": {"bar": "missed, with an error in a change of 2.7% among films, against a bar of 2% and 22% for predicting no change", "least_change_taken_as_resolved": "4%"}, "mean coordination number": {"bar": "missed, with an error in a change of 13% (15% among films), against a bar of 10% and 69% for predicting no change", "least_change_taken_as_resolved": "17%"}}}, "atoms_in_the_cell": {"Ga": 14, "In": 16, "O": 58, "Zn": 13}, "density_g_per_cm3": 5.966, "youngs_modulus_gpa": 84.734, "mean_coordination": 4.744, "mean_bond_length_angstrom": 2.032, "formation_energy_ev_per_atom": -1.789, "static_dielectric_constant": 14.874, "refractive_index": 2.085, "bulk_modulus_gpa": 78.103, "shear_modulus_gpa": 32.116, "electronic_dielectric_constant": 4.122, "hse06_gap_between_levels_at_gamma_ev": 2.416, "failures": [], "structure_from_the_learned_potential": {"cubic_cell_side_angstrom": 10.953, "positions_angstrom": {"Ga": [[8.036, 10.274, 3.61], [5.984, 1.345, 10.321], [1.72, 9.738, 7.847], [3.565, 3.189, 9.481], [7.416, 4.803, 5.871], [6.023, 2.88, 7.625], [3.464, 1.44, 6.557], [5.184, 1.106, 3.604], [10.325, 4.258, 7.078], [0.805, 1.719, 8.771], [2.254, 4.206, 7.012], [1.344, 5.28, 10.023], [10.857, 0.44, 3.448], [5.462, 6.972, 0.147]], "In": [[9.396, 7.44, 5.448], [0.058, 8.068, 2.645], [0.13, 2.991, 1.265], [3.997, 7.461, 2.771], [7.633, 6.877, 2.648], [2.468, 10.329, 4.599], [8.077, 6.825, 8.376], [8.219, 9.286, 0.077], [4.569, 4.282, 4.755], [5.036, 9.213, 8.861], [2.394, 8.505, 0.06], [0.031, 10.798, 10.926], [5.882, 7.97, 5.478], [2.886, 1.21, 1.113], [2.072, 6.872, 5.365], [2.664, 5.002, 1.674]], "O": [[6.943, 2.413, 9.156], [2.247, 2.972, 2.013], [2.986, 9.268, 9.119], [7.345, 4.97, 1.751], [10.289, 2.62, 8.147], [3.132, 3.098, 5.705], [9.84, 6.166, 7.162], [8.917, 3.622, 6.049], [5.956, 7.961, 3.409], [5.493, 7.146, 9.228], [7.728, 7.991, 6.517], [0.646, 9.697, 3.715], [1.451, 1.184, 4.017], [6.266, 3.27, 5.829], [0.463, 10.808, 8.758], [9.225, 2.997, 0.23], [6.616, 1.859, 1.016], [1.117, 8.277, 6.882], [9.687, 6.508, 2.055], [0.19, 6.801, 4.425], [3.147, 5.832, 6.831], [8.608, 8.72, 9.079], [5.107, 2.922, 3.252], [0.789, 4.217, 5.86], [1.877, 10.354, 0.833], [2.366, 2.524, 8.125], [4.367, 0.191, 2.222], [6.563, 0.097, 4.374], [7.562, 10.356, 1.791], [10.699, 3.503, 3.241], [8.976, 0.307, 10.209], [1.049, 7.159, 9.94], [0.92, 4.898, 8.31], [9.15, 5.917, 9.941], [3.33, 8.385, 4.575], [7.056, 5.166, 7.691], [10.273, 8.872, 0.697], [4.182, 1.809, 10.477], [0.638, 5.002, 0.72], [6.071, 10.418, 10.236], [9.249, 0.578, 4.303], [3.006, 4.64, 10.424], [7.936, 0.578, 7.026], [10.316, 0.907, 1.737], [4.435, 8.489, 0.742], [4.641, 3.962, 8.245], [4.629, 5.873, 1.382], [2.212, 0.049, 6.631], [3.146, 5.574, 3.749], [2.015, 7.341, 1.812], [4.116, 0.605, 4.995], [8.305, 5.804, 4.49], [8.815, 8.602, 3.719], [7.105, 7.615, 0.691], [1.093, 1.84, 10.61], [5.24, 9.364, 6.845], [5.658, 5.884, 5.591], [5.025, 1.264, 7.529]], "Zn": [[9.991, 5.171, 3.559], [8.449, 1.285, 1.109], [6.151, 0.085, 6.337], [8.659, 10.395, 8.261], [6.259, 3.518, 1.89], [10.279, 6.903, 0.16], [5.062, 5.789, 7.699], [8.848, 2.265, 9.385], [1.304, 3.061, 4.33], [8.727, 1.762, 5.754], [0.44, 6.944, 8.068], [5.623, 10.005, 1.308], [8.492, 4.763, 0.295]]}}, "structure_relaxed_by_dft": {"cubic_cell_side_angstrom": 10.851, "positions_angstrom": {"Ga": [[8.11, 10.23, 3.598], [5.877, 1.328, 10.279], [1.637, 9.635, 7.672], [3.452, 3.09, 9.464], [7.299, 4.751, 5.744], [5.96, 2.98, 7.623], [3.466, 1.409, 6.59], [5.275, 1.122, 3.636], [10.214, 4.219, 6.923], [0.708, 1.688, 8.636], [2.257, 4.15, 6.956], [1.271, 5.22, 9.903], [0.067, 0.391, 3.413], [5.437, 6.879, 0.122]], "In": [[9.304, 7.395, 5.423], [0.036, 7.986, 2.622], [0.085, 2.965, 1.244], [3.978, 7.381, 2.732], [7.579, 6.85, 2.611], [2.678, 10.233, 4.471], [7.889, 6.757, 8.294], [8.132, 9.252, 10.838], [4.489, 4.237, 4.691], [4.964, 9.184, 8.809], [2.343, 8.445, 0.033], [0.047, 10.723, 10.848], [5.731, 7.95, 5.393], [2.876, 1.193, 1.407], [2.014, 6.789, 5.295], [2.576, 5.035, 1.628]], "O": [[6.816, 2.517, 9.205], [2.188, 3.046, 1.998], [2.897, 9.198, 8.976], [7.201, 4.969, 1.707], [10.106, 2.581, 7.983], [3.093, 3.02, 5.638], [9.668, 6.083, 7.076], [8.813, 3.6, 5.868], [5.917, 8.017, 3.302], [5.517, 7.091, 9.091], [7.573, 7.882, 6.437], [0.81, 9.548, 3.697], [1.728, 1.142, 3.66], [6.143, 3.196, 5.761], [0.302, 10.66, 8.577], [9.084, 2.949, 0.24], [6.479, 1.797, 1.123], [0.974, 8.174, 6.748], [9.583, 6.418, 2.011], [0.165, 6.695, 4.361], [3.113, 5.808, 6.755], [8.691, 8.6, 8.938], [4.95, 2.881, 3.175], [0.815, 4.188, 5.737], [1.896, 10.29, 0.836], [2.314, 2.421, 8.048], [4.325, 0.034, 2.424], [6.722, 0.254, 4.41], [7.559, 10.249, 1.802], [10.566, 3.381, 3.239], [8.904, 0.325, 10.128], [1.015, 7.103, 9.825], [0.88, 4.815, 8.193], [9.023, 5.833, 9.791], [3.428, 8.254, 4.603], [6.907, 5.016, 7.601], [10.196, 8.798, 0.689], [4.071, 1.761, 10.535], [0.544, 4.971, 0.695], [6.045, 10.301, 10.202], [9.395, 0.491, 4.41], [2.943, 4.619, 10.333], [7.943, 0.59, 7.077], [10.218, 0.873, 1.764], [4.384, 8.397, 0.673], [4.444, 3.939, 8.168], [4.602, 5.783, 1.363], [2.153, 0.057, 6.472], [3.075, 5.533, 3.71], [2.005, 7.269, 1.788], [4.276, 0.59, 5.09], [8.216, 5.78, 4.416], [8.818, 8.529, 3.686], [7.059, 7.587, 0.65], [0.997, 1.838, 10.463], [5.174, 9.33, 6.807], [5.6, 5.847, 5.442], [4.995, 1.274, 7.644]], "Zn": [[9.898, 5.073, 3.552], [8.338, 1.284, 1.145], [6.161, 0.138, 6.393], [8.955, 10.321, 8.161], [6.072, 3.547, 1.807], [10.122, 6.848, 0.122], [4.942, 5.763, 7.618], [8.709, 2.233, 9.274], [1.408, 3.033, 4.185], [8.666, 1.723, 5.722], [0.302, 6.905, 8.019], [5.624, 9.818, 1.435], [8.378, 4.715, 0.285]]}}, "run_times": ["r²SCAN response to a field in our DFT code, 4 runs (101 atoms): 26 to 27 s each on one H100."]}